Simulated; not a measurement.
{"material": "amorphous B₆₈H₃₂ at 2.122 g/cm³", "family": "covalent amorphous films", "design": {"base": "B", "second": "H", "second_percent": 32, "third": null, "third_percent": 0, "fourth": null, "fourth_percent": 0, "packing": 104}, "nominal_atomic_percent": {"B": 68.0, "H": 32.0}, "method": "One cell of this glass, which learned potentials quenched from the melt and DFT then relaxed. One cell's values scatter about the glass's. Springs hindered gas molecules from forming while it was hot, and where there is Si they also hinder any O from bonding to C or H. The density is an input. So fast a quench leaves far more dangling bonds than a real film has, and the composition may really crystallise or unmix. VASP then calculated the cells in r²SCAN+rVV10 at one k-point, without spin. A cell counts as relaxed if no force is over 0.15 eV/Å. A learned potential proposes how the ions follow a strain or a field, and directions in which it slides are pinned. That can leave one cell's modulus a fifth too high. The moduli are Voigt's averages, an upper bound. Neighbours are counted within 0.4 Å of the sum of their covalent radii but not across four-membered rings, and their means are over the atoms other than hydrogen. The mean bond length averages each kind of bond's median, and leaves out bonds to hydrogen. The formation energy is from the elements' crystals and molecules, whose runs had their own cutoff and k-meshes, with no correction. The electrons' responses are plain r²SCAN's. The spectrum is of independent electrons on a finer mesh, with the empty bands raised by HSE06's shift. The index is at 633 nm, from ε∞ in a finite field, with that spectrum's dispersion. A defect's absorption can pull a cell's index below √ε∞.", "check_against_measurements": {"summary": "Against measurements on deposited films, at their measured densities, this method's mean error, and its root-mean-square error in a change, were: Young's modulus 15% high and 31% (9 cases, and 4 with no value); index 31% high and 76% (10 cases, and 7 with no value); dielectric constant κ 4% low and 23% (13 cases, and 1 with no value). Over amorphous materials of all sorts, they were 1% high and 2% for 50 bond lengths, and 1% high and 13% for 53 coordination numbers. The index did no better than predicting no change. No formation energy or thermal conductivity was compared.", "properties": {"Young's modulus": {"bar": "missed, with an error in a change of 31%, against a bar of 22% and 143% for predicting no change", "least_change_taken_as_resolved": "37%"}, "dielectric constant κ": {"bar": "missed, with an error in a change of 23%, against a bar of 15% and 40% for predicting no change", "least_change_taken_as_resolved": "27%"}, "mean bond length": {"bar": "missed, with an error in a change of 2.7% among films, against a bar of 2% and 22% for predicting no change", "least_change_taken_as_resolved": "4%"}, "mean coordination number": {"bar": "missed, with an error in a change of 13% (15% among films), against a bar of 10% and 69% for predicting no change", "least_change_taken_as_resolved": "17%"}}, "failed": {"refractive index": "an error in a change of 76%, against a bar of 3.5% and 18% for predicting no change"}}, "atoms_in_the_cell": {"B": 87, "H": 41}, "density_g_per_cm3": 2.122, "youngs_modulus_gpa": 304.956, "mean_coordination": 6.448, "mean_bond_length_angstrom": 1.762, "formation_energy_ev_per_atom": 0.136, "pressure_gpa": 15.697, "static_dielectric_constant": 11.524, "refractive_index": 3.309, "bulk_modulus_gpa": 174.492, "shear_modulus_gpa": 126.148, "electronic_dielectric_constant": 9.602, "hse06_gap_between_levels_at_gamma_ev": 1.81, "failures": [], "structure_from_the_learned_potential": {"cubic_cell_side_angstrom": 9.159, "positions_angstrom": {"B": [[4.064, 0.447, 2.668], [8.179, 6.594, 4.089], [6.676, 1.224, 4.156], [8.109, 4.837, 3.415], [3.921, 6.958, 3.66], [0.767, 5.034, 0.84], [2.578, 0.094, 8.319], [5.414, 7.182, 2.727], [5.311, 5.421, 1.108], [8.333, 1.507, 3.289], [2.903, 3.133, 8.53], [3.586, 3.882, 7.035], [0.599, 7.296, 4.74], [0.48, 0.273, 1.04], [2.773, 1.423, 5.638], [0.185, 4.716, 5.984], [4.45, 2.7, 7.917], [8.824, 3.778, 4.591], [1.348, 8.655, 3.883], [2.691, 2.411, 2.906], [3.038, 8.534, 3.69], [2.341, 4.332, 0.569], [4.244, 2.516, 0.406], [8.944, 6.307, 5.746], [8.88, 1.256, 6.008], [2.448, 7.206, 1.201], [5.59, 0.845, 5.375], [2.038, 0.847, 0.608], [7.655, 8.73, 7.956], [9.13, 8.24, 8.883], [7.786, 2.332, 4.875], [1.891, 1.736, 8.293], [5.164, 8.47, 5.815], [3.476, 5.726, 0.162], [3.285, 1.435, 1.523], [2.924, 6.203, 2.487], [7.409, 9.12, 3.344], [2.651, 3.714, 3.981], [0.66, 1.92, 0.374], [3.595, 5.098, 3.455], [0.319, 7.444, 3.105], [6.863, 7.554, 3.779], [5.933, 0.745, 2.513], [1.24, 6.119, 2.21], [0.018, 9.117, 2.651], [8.659, 6.132, 2.429], [4.146, 5.503, 7.489], [3.714, 4.819, 1.66], [0.208, 2.187, 4.663], [5.341, 3.995, 7.102], [3.526, 2.32, 4.346], [3.974, 0.417, 4.903], [5.013, 1.42, 3.896], [5.015, 6.343, 8.786], [3.178, 3.202, 1.495], [3.717, 7.853, 2.251], [0.407, 4.591, 2.495], [3.788, 7.858, 5.064], [6.625, 8.254, 2.181], [0.487, 8.669, 5.878], [3.031, 2.202, 7.061], [0.87, 1.136, 3.553], [2.628, 4.784, 8.116], [2.812, 3.212, 5.646], [1.643, 8.383, 0.32], [5.083, 8.614, 1.634], [8.45, 0.839, 9.003], [1.372, 8.168, 7.62], [5.083, 3.672, 1.441], [0.73, 3.442, 1.176], [7.86, 1.15, 7.359], [5.364, 7.141, 4.634], [6.548, 5.7, 9.077], [0.259, 1.863, 7.735], [1.716, 0.711, 6.908], [1.799, 5.155, 3.677], [1.398, 5.811, 5.271], [6.738, 4.259, 8.179], [5.899, 5.596, 7.537], [6.809, 8.807, 5.073], [7.92, 5.126, 5.104], [6.58, 4.213, 0.709], [1.233, 0.951, 5.212], [1.34, 3.965, 5.012], [8.854, 7.813, 7.156], [7.969, 8.956, 6.265], [5.814, 2.948, 8.977]], "H": [[5.109, 8.822, 0.482], [5.721, 6.032, 2.209], [1.659, 1.688, 2.742], [5.178, 8.285, 6.97], [5.652, 1.585, 6.266], [4.345, 1.608, 7.338], [6.377, 6.301, 6.752], [7.509, 3.83, 1.299], [6.616, 8.349, 8.324], [4.376, 1.299, 0.667], [8.53, 6.59, 6.993], [6.415, 1.96, 9.072], [5.605, 6.109, 5.122], [2.742, 6.749, 0.035], [1.647, 5.184, 7.651], [5.685, 3.646, 6.025], [6.978, 1.893, 7.31], [4.632, 4.808, 3.931], [7.942, 6.341, 1.55], [4.812, 2.674, 4.109], [0.18, 5.497, 9.097], [4.918, 7.496, 8.686], [0.103, 4.437, 7.106], [3.721, 9.024, 8.138], [2.346, 5.985, 5.91], [1.957, 7.189, 7.324], [7.051, 4.476, 3.056], [7.548, 1.186, 0.52], [5.477, 3.264, 2.472], [7.26, 8.004, 1.243], [7.773, 3.929, 7.771], [3.794, 6.284, 6.695], [7.088, 2.925, 5.604], [0.161, 3.006, 7.477], [6.833, 4.949, 5.447], [6.243, 1.524, 1.706], [3.098, 7.516, 5.929], [0.938, 3.323, 2.432], [8.755, 7.303, 0.323], [7.404, 6.461, 0.062], [8.128, 2.217, 2.371]]}}, "structure_relaxed_by_dft": {"cubic_cell_side_angstrom": 9.159, "positions_angstrom": {"B": [[3.955, 0.722, 2.908], [8.14, 6.568, 4.027], [6.727, 1.254, 4.157], [8.09, 4.824, 3.39], [3.878, 6.976, 3.66], [0.712, 5.048, 0.825], [2.589, 0.034, 8.294], [5.364, 7.224, 2.76], [5.332, 5.425, 1.081], [8.3, 1.493, 3.314], [2.861, 3.142, 8.514], [3.552, 3.89, 7.029], [0.648, 7.23, 4.686], [0.504, 0.267, 1.05], [2.794, 1.414, 5.644], [0.151, 4.71, 5.997], [4.451, 2.753, 7.922], [8.78, 3.756, 4.631], [1.322, 8.643, 3.951], [2.844, 2.222, 2.882], [3.024, 8.57, 3.711], [2.275, 4.366, 0.56], [4.23, 2.602, 0.429], [8.965, 6.302, 5.712], [8.887, 1.284, 6.048], [2.434, 7.125, 1.158], [5.65, 0.829, 5.418], [2.074, 0.821, 0.583], [7.705, 8.68, 7.971], [9.15, 8.189, 8.899], [7.798, 2.364, 4.943], [1.876, 1.692, 8.259], [5.187, 8.442, 5.81], [3.54, 5.751, 0.108], [3.363, 1.443, 1.422], [2.938, 6.176, 2.456], [7.388, 9.128, 3.311], [2.711, 3.688, 3.959], [0.673, 1.892, 0.366], [3.615, 5.037, 3.396], [0.305, 7.417, 3.069], [6.815, 7.556, 3.751], [5.908, 0.844, 2.552], [1.236, 6.11, 2.189], [9.156, 9.094, 2.65], [8.62, 6.116, 2.379], [4.13, 5.532, 7.513], [3.712, 4.787, 1.618], [0.218, 2.19, 4.684], [5.28, 4.04, 7.052], [3.599, 2.325, 4.415], [4.012, 0.435, 4.879], [5.098, 1.537, 3.975], [5.058, 6.393, 8.782], [3.001, 3.22, 1.483], [3.643, 7.774, 2.245], [0.387, 4.549, 2.437], [3.792, 7.838, 5.098], [6.494, 8.348, 2.152], [0.553, 8.615, 5.848], [3.085, 2.172, 7.055], [0.856, 1.101, 3.57], [2.609, 4.806, 8.108], [2.76, 3.194, 5.64], [1.648, 8.352, 0.324], [4.868, 8.771, 1.671], [8.445, 0.817, 9.036], [1.411, 8.114, 7.6], [5.17, 3.703, 1.426], [0.875, 3.404, 1.17], [7.886, 1.098, 7.393], [5.322, 7.098, 4.644], [6.602, 5.724, 9.03], [0.231, 1.894, 7.766], [1.754, 0.666, 6.877], [1.823, 5.122, 3.685], [1.407, 5.717, 5.265], [6.737, 4.258, 8.132], [5.909, 5.604, 7.506], [6.819, 8.782, 5.061], [7.894, 5.099, 5.093], [6.636, 4.219, 0.673], [1.242, 0.954, 5.224], [1.335, 3.914, 4.97], [8.903, 7.791, 7.136], [7.981, 8.929, 6.27], [5.821, 2.968, 9.016]], "H": [[4.956, 8.956, 0.509], [5.655, 6.037, 2.215], [1.633, 1.75, 2.809], [5.202, 8.233, 6.966], [5.695, 1.559, 6.319], [4.373, 1.632, 7.363], [6.377, 6.301, 6.694], [7.581, 3.819, 1.235], [6.672, 8.279, 8.344], [4.406, 1.364, 0.606], [8.63, 6.544, 6.991], [6.349, 1.929, 9.092], [5.541, 6.056, 5.114], [2.769, 6.744, 9.133], [1.659, 5.275, 7.641], [5.631, 3.673, 5.979], [6.995, 1.837, 7.398], [4.694, 4.844, 3.853], [7.877, 6.311, 1.518], [4.893, 2.765, 4.282], [0.048, 5.426, 9.089], [5.009, 7.557, 8.712], [0.105, 4.497, 7.137], [3.731, 8.988, 8.076], [2.321, 5.92, 5.952], [1.98, 7.125, 7.314], [7.035, 4.444, 3.021], [7.546, 1.127, 0.574], [5.46, 3.286, 2.479], [7.044, 8.087, 1.15], [7.702, 3.847, 7.627], [3.788, 6.324, 6.728], [7.149, 2.796, 5.814], [0.168, 3.035, 7.513], [6.797, 4.928, 5.413], [6.203, 1.621, 1.74], [3.056, 7.517, 5.936], [0.793, 3.304, 2.463], [8.79, 7.263, 0.353], [7.463, 6.495, 9.083], [8.133, 2.215, 2.395]]}}, "run_times": ["melt and quenches on learned NEPs in LAMMPS, and an anneal on PET-MAD-S 1.6, 6 runs (128 atoms): 7,193 to 8,665 s each on 4 vCPUs (AMD EPYC).", "r²SCAN+rVV10 relaxation in VASP, 5 runs (128 atoms): 350 to 1,130 s each on 16 vCPUs (AMD EPYC, Intel Xeon).", "r²SCAN response to a field in VASP, 3 runs (128 atoms): 405 to 451 s each on 16 vCPUs (AMD EPYC, Intel Xeon).", "r²SCAN+rVV10 force constants in VASP, 3 runs (128 atoms): 336 to 571 s each on 16 vCPUs (AMD EPYC, Intel Xeon).", "r²SCAN+rVV10 elastic constants in VASP, 5 runs (128 atoms): 503 to 1,177 s each on 16 vCPUs (AMD EPYC).", "HSE06 levels in VASP, 3 runs (128 atoms): 50 to 62 s each on 16 vCPUs (AMD EPYC).", "r²SCAN optical spectrum in VASP, 3 runs (128 atoms): 149 to 232 s each on 16 vCPUs (AMD EPYC, Intel Xeon)."]}